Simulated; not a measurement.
{"formula": "Ca2SeS", "space_group": "P4/nmm", "property": "relaxed structure and formation energy", "method": {"name": "r²SCAN", "program": "dft", "known_error": "On compounds other than oxides and halides in our tests, it missed measured formation enthalpies by 0.06 eV per atom and volumes by 1.6% on average. Its competing phases and elements may have used one too. Put on one zero, their energies agreed within 0.13 meV per atom in nine of ten, but about one magnetic run in fifty ended in another state."}, "notes": ["A learned potential took the relaxation's first steps, and DFT finished it. No distortion of lower symmetry was looked for, except any that an order of spins or orbitals brings, so the crystal may be unstable against one.", "The hull is built from a list of measured and predicted phases of these elements, in the same method. Most of those were relaxed by a learned potential and then loosely by DFT, which in a few left the potential's cell as it was.", "A label such as Ca1 counts that element's sites, in the structure's order.", "The formation energy is relative to fcc Ca, trigonal Se and orthorhombic S₈.", "The gap in r²SCAN is typically 20 to 30% too narrow, by our tests."], "structure": {"origin_choice": 2, "cell": {"a": 4.117, "c": 11.626}, "sites": [["Ca", "2c", 0.25, 0.25, 0.1198], ["Ca", "2c", 0.25, 0.25, 0.6309], ["Se", "2c", 0.25, 0.25, 0.3731], ["S", "2c", 0.25, 0.25, 0.8774]], "relaxed_in": "r²SCAN", "before_relaxation": {"source": "a calculated one from the Open Quantum Materials Database", "space_group": "P4/nmm", "origin_choice": 2, "cell": {"a": 4.128, "c": 11.654}, "sites": [["Ca", "2c", 0.25, 0.25, 0.1196], ["Ca", "2c", 0.25, 0.25, 0.6311], ["Se", "2c", 0.25, 0.25, 0.3732], ["S", "2c", 0.25, 0.25, 0.8774]]}}, "values": {"formation_energy_eV_per_atom": -2.382, "energy_above_hull_meV_per_atom": 11, "cohesive_energy_eV_per_atom": 4.79, "band_gap_eV": 2.58, "gap_is_direct": true, "least_direct_gap_eV": 2.58, "density_g_per_cm3": 3.22, "volume_Å3_per_atom": 24.63, "magnetic_order": "none", "dimensions_of_bonding": 3, "is_polar": false, "nearest_neighbours_Å": {"Ca–S": 2.82, "Ca–Se": 2.91}, "neighbours": {"Ca1": "5 S (1 at 2.82 and 4 at 2.91 Å) and 1 Se at 2.94 Å [CaS₅Se octahedron]", "Ca2": "1 S at 2.87 Å and 5 Se (4 at 2.91 and 1 at 3.00 Å) [CaSSe₅ octahedron]", "Se": "6 Ca (4 at 2.91, 1 at 2.94 and 1 at 3.00 Å)", "S": "6 Ca (1 at 2.82, 1 at 2.87 and 4 at 2.91 Å)"}, "lowest_mixture_of_other_formulas": [{"formula": "CaS", "space_group": "Fm-3m", "share_of_atoms": 0.5, "formation_energy_eV_per_atom": -2.461, "structure_is_from": "the Materials Project"}, {"formula": "CaSe", "space_group": "Fm-3m", "share_of_atoms": 0.5, "formation_energy_eV_per_atom": -2.324, "structure_is_from": "the Materials Project"}], "energy_above_that_mixture_meV_per_atom": 11}, "notes_on_the_results": {"notes": ["Through its 1 Se and 5 S, Ca1 shares edges with 12 Ca, and corners with 6 Ca (Ca–S/Se–Ca 179 to 180°). Through its 5 Se and 1 S, Ca2 shares edges with 12 Ca, and corners with 6 Ca (Ca–S/Se–Ca 178 to 180°).", "Another structure of this formula, one from Alexandria in space group R-3m, lies 3 meV per atom below the crystal, which counts as a tie, and has nearly the same volume.", "No moments survive from a start with parallel spins.", "The band gap is direct, at Γ."]}, "run_times": {"relaxation_and_ground_state": ["The learned potential PET-MAD, first guess at the structure, which DFT may not use (8 atoms): 15 s on 4 vCPUs (AMD EPYC).", "r²SCAN single point, 2 runs (8 atoms): 8 s (196 k-points) and 10 s (50 k-points, spin-polarised) on 4 vCPUs (AMD EPYC).", "r²SCAN relaxation (8 atoms, 50 k-points, 4 steps): 10 s on 4 vCPUs (AMD EPYC).", "r²SCAN single point with band energies, 3 runs (8 atoms, 50 k-points): from 6 s (bands at 5 k-points) to 10 s (bands at 40 k-points) on 4 vCPUs (AMD EPYC), summing to 24 s.", "Together these used 4.5 vCPU-minutes."]}}